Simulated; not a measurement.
{"formula": "Cu2ScGaO4", "space_group": "P-3m1", "property": "point defect", "of": {"defect": "Ga vacancy"}, "method": {"name": "HSE06 supercell at one k-point, with the atoms held where r²SCAN left them after a search in PBEsol, and corrected for its size", "program": "VASP 6.6.1, with our DFT code for the band gap and the permittivities, and pydefect 0.10.1 for the correction"}, "notes": ["Charges from +1 to −3 were calculated, in a supercell of 96 atoms whose images lie 10.7 Å apart. There, at one mean-value k-point, away from Γ, VASP relaxed 23 defect structures with PBEsol, and then, with r²SCAN, the best at each charge that the defect held. A relaxation stops, often at its first step in the second functional, once it is predicted to gain under 4 meV more in the first or 8 meV in the second, and that gain is counted. One that runs out of steps may have up to 50 meV left. The size correction (after Kumagai and Oba) uses a static permittivity of 7.4 to 13.1 by axis.", "At a charge of −1 or above, the vacancy's holes can bond the anions around it in many ways. So further starting structures brought those anions together, or moved one towards the empty site. The most promising new structures, if any, were also relaxed in r²SCAN, and count where it finds them clearly lower. A still lower one isn't ruled out.", "Each charge's spin was chosen at a k-point that splits degenerate levels, and in PBEsol unless another came close there, so a higher one may be the true one.", "The remaining notes are on the crystal's structure and ground state.", "r²SCAN binds monovalent Cu in oxides too weakly against divalent Cu and the metal, by about 0.1 eV for each Cu atom in our test against measurement. So it makes Cu₂O unstable against CuO and Cu, though the real one is stable.", "r²SCAN puts Cu's and Ag's filled d levels too high, so such a compound's gap is typically 0.8 to 1.5 eV too narrow, and can close."], "caution": "Some of these results are doubtful; see the notes after them.", "structure": {"cell": {"a": 3.092, "c": 11.411}, "sites": [["Cu", "2d", "1/3", "2/3", 0.2538], ["Sc", "1a", 0, 0, 0], ["Ga", "1b", 0, 0, 0.5], ["O", "2d", "1/3", "2/3", 0.0937], ["O", "2d", "1/3", "2/3", 0.4154]], "relaxed_in": "r²SCAN", "starting_structure": "a calculated one from the Open Quantum Materials Database"}, "values": {"host_band_gap_eV": 2.52, "stable_charges": null, "transition_levels": [{"charges": "0/-1", "above_valence_band_eV": null, "below_conduction_band_eV": null}, {"charges": "-1/-3", "above_valence_band_eV": null, "below_conduction_band_eV": null}]}, "ground_state": {"method": "r²SCAN", "program": "our DFT code", "energy_above_hull_meV_per_atom": 38, "magnetic_order": "none"}, "notes_on_the_results": {"notes": ["VASP then ran HSE06 on two of the defect's structures and on the perfect cell, with the atoms held. Those are the states that were stable in r²SCAN or might become so, and the hybrid hasn't tested any other charge. The valence-band top is the perfect cell's highest level, moved by r²SCAN's step from its k-point to the true top, and the gap of 2.5 eV is HSE06's by our DFT code.", "As the Fermi level rises through the gap, the defect's charge seems to go from 0 to −1, then −3. (0/−1) isn't settled: at a charge of 0, a further hole may well be held like the one before it, but this method can't show by how much. (−1/−3) isn't settled: at a charge of −2, the search for a trapped hole found only one that has at most a quarter of its orbital on any one atom, and whose depth this method can't give. Such a carrier can still be a small polaron that one atom shares with its neighbours. By r²SCAN or r²SCAN+rVV10, with the self-interaction taken out, most that we examined had over two thirds of their orbital on seven atoms. Whatever that state's energy, the charges −1 and −3 cross 0.91 eV above the valence-band top and 1.62 eV below the conduction-band bottom. The charge of −1 may not be stable at all, since the state at a charge of −2 may lie lower. It isn't known whether the defect can turn positive.", "Counting from the valence-band top, the study from r²SCAN's energies, in the same gap, has (0/−1) not settled; (−1/−3) unsettled at 0.58 eV. Not all of that study's levels are settled.", "At a charge of −3, its 6 nearest O (at first 2.03 Å away) move about 0.25 Å outwards. At a charge of −1, with two unpaired electrons and 55% of the atoms' spin on six Cu, its 6 nearest O (at first 2.03 Å away) move about 0.3 Å outwards.", "HSE06 often makes so wide a gap too narrow, by a few tenths of an eV or, in the widest, by over 2 eV, so levels may lie further from one edge or both than is given, and one just inside the true gap may be missed."], "on_the_method": {"known_error": "This sort of defect wasn't checked systematically, but donors' levels deeper than 0.1 eV were 0.3 eV from measured ones on average, and anion vacancies' 0.5 eV."}}, "run_times": {"this_property": ["Our DFT code, r²SCAN single point (8 atoms, 144 k-points): 5 s on 4 vCPUs (AMD EPYC).", "Our DFT code, HSE06 single point with band energies (8 atoms, 225 k-points, bands at 3 k-points): 69 s on 16 vCPUs (AMD EPYC).", "Our DFT code, r²SCAN single point with band energies (8 atoms, 225 k-points, bands at 4 k-points): 9 s on 4 vCPUs (AMD EPYC).", "Our DFT code, r²SCAN DFPT Γ-point phonons, permittivity and Born charges with their ground state (8 atoms, 225 k-points, further k-points of its own for the field's response): 17 s on 16 vCPUs (AMD EPYC).", "pydefect, finite-size charge corrections, 32 runs: 2 to 6 s each on 4 vCPUs, summing to 82 s.", "Its runs, timed or not, include those on the perfect crystal, and the semilocal search for the defect's structures."]}}